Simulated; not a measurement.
{"formula": "RbKCrO4", "space_group": "P2_1/m", "property": "refractive index and optical absorption", "method": {"name": "r²SCAN by independent particles, moved to HSE06's gap, without excitons, local fields, phonons or spin–orbit coupling", "program": "dft", "known_error": "In our tests on 54 crystals with direct gaps over 1.2 eV, it missed the refractive index measured below the gap by 3% on average, while Abbe numbers were about a quarter too high, and absorption near the edge was often only half the measured."}, "notes": ["The chromate ion also absorbs light below this gap, by an excitation within the ion, so the gap is no edge of absorption. The onsets and the Abbe number are then too high, and the index too low.", "The onsets share the error of HSE06's gap. We have no test on chromates, and in our tests on 35 oxides of other early transition metals with wide gaps, HSE06 lay 1.0 eV above the measured edge of absorption on average.", "Coordinates of k are in the reciprocal axes of the conventional cell.", "The remaining notes are on the crystal's structure and ground state.", "In a chromate or an alkali metal's vanadate, the gap in r²SCAN can be too wide, as four were by 15 to 23% in our tests."], "values": {"refractive_index_at_long_wavelengths": 1.82, "electronic_permittivity": 3.31, "refractive_index_at_589_nm": 1.87, "refractive_index_at_589_nm_by_polarisation": {"perpendicular to the ab plane": 1.85, "along b": 1.88, "along a": 1.88}, "birefringence_at_long_wavelengths": 0.032, "birefringence_at_589_nm": 0.036, "abbe_number": 22, "onset_of_direct_absorption_at_1_per_μm_eV": 4.63, "onset_above_band_gap_eV": 0.03, "onset_of_direct_absorption_at_10_per_μm_eV": 4.71, "direct_absorption_at_589_nm_per_μm": 0, "efficiency_of_an_ideal_solar_cell_0.5_μm_thick_by_direct_absorption_percent": 0.0}, "structure": {"cell": {"a": 5.435, "b": 5.892, "c": 7.962, "beta": 106.02}, "sites": [["Rb", "2e", 0.175, 0.25, 0.1141], ["K", "2e", 0.7948, 0.25, 0.4867], ["Cr", "2e", 0.3958, 0.25, 0.7324], ["O", "2e", 0.3106, 0.25, 0.515], ["O", "2e", 0.7094, 0.25, 0.8028], ["O", "4f", 0.2779, 0.0228, 0.7991]], "relaxed_in": "r²SCAN", "starting_structure": "a calculated one from the Alexandria database"}, "ground_state": {"method": "r²SCAN", "program": "dft", "energy_above_hull_meV_per_atom": 22, "magnetic_order": "none"}, "notes_on_the_results": {"notes": ["Every transition is moved up by 1.18 eV, which makes the least direct gap 4.62 eV, as in HSE06. That is also its band gap, to within 0.02 eV.", "The transition across r²SCAN's least direct gap, at the zone-boundary point k = (0.5, 0, 0), is weak: its Kane energy 2|p|²/m is 0.19 eV, as a mean over polarisations. That is summed over the 2 transitions within about 0.03 eV of the lowest. The first transition at that point whose mean Kane energy is 1 eV or more lies 2.15 eV higher. But absorption is strong just above that gap, so the transition across the least direct gap doesn't describe the edge.", "Some polarisation reaches 1 per μm at 4.63 eV, and at 4.74 eV all of them do, a spread of 0.11 eV. The first polarisation lies at 10° from a and the last at 29° from c, 87° apart.", "Up to 12 eV, the mean ε₂, smoothed by 0.1 eV, has 7 peaks, of which the lowest in energy and the most prominent are 7.9 at 5.0 eV, 4.3 at 6.8 eV, 6.4 at 8.4 eV and 3.5 at 9.7 eV."]}, "run_times": {"this_property": ["HSE06 single point with band energies (14 atoms, 24 k-points, bands at 7 k-points): 14 s on 16 vCPUs (Intel Xeon).", "r²SCAN single point with independent-particle optics (14 atoms, 72 k-points, 36-point k-mesh for the optics, 116 bands, k·p interpolation between the k-points): 31 s on 4 vCPUs (AMD EPYC).", "r²SCAN single point with independent-particle optics (14 atoms, 72 k-points, 1 k-point for the optics, 35 empty bands): 15 s on 4 vCPUs (AMD EPYC).", "Together these used 6.8 vCPU-minutes."]}}